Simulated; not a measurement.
{"formula": "RbK2CdCl5", "space_group": "Immm", "property": "Bader charges", "method": {"name": "r²SCAN+rVV10, with Bader's analysis of the density", "program": "our DFT code", "known_error": "In our tests on over 100 crystals, our DFT code's and VASP's mean charges of an element differed by 0.01 e in the median, and by about 0.3 e at most, in perchlorates, where our DFT code's match a calculation with all the electrons."}, "notes": ["Sites are numbered by element in the order of the structure's list, and are given only where an element's atoms differ by 0.05 e or more.", "A Bader charge is not an oxidation state: in a salt it's usually smaller, and in an alloy it also counts how the atoms share the space.", "Our own script averages the atoms' charges, and gives any maximum of the density on a bond between two like atoms of a non-metal or metalloid to those atoms.", "The remaining notes are on the crystal's structure and ground state.", "The gap of a halide in r²SCAN+rVV10 is typically 25 to 35% too narrow, by our tests."], "structure": {"cell": {"a": 5.036, "b": 7.315, "c": 14.782}, "sites": [["Rb", "2a", 0, 0, 0], ["K", "4j", 0.5, 0, 0.2941], ["Cd", "2c", 0.5, 0.5, 0], ["Cl", "2d", 0.5, 0, 0.5], ["Cl", "8l", 0, 0.2486, 0.3712]], "relaxed_in": "r²SCAN+rVV10", "starting_structure": "a calculated one from the Alexandria database"}, "values": {"mean_charges_e": {"Rb": 0.89, "K": 0.86, "Cd": 1.21, "Cl": -0.77}, "charges_of_unlike_sites_e": {"Cl1": -0.71, "Cl2": -0.78}, "mean_basin_volumes_Å3": {"Rb": 30.7, "K": 21.4, "Cd": 15.1, "Cl": 34.2}}, "ground_state": {"method": "r²SCAN+rVV10", "program": "our DFT code", "energy_above_hull_meV_per_atom": 38, "magnetic_order": "none"}, "notes_on_the_results": {"notes": ["The basins leave out 5% of the cell, where the density is under 0.001 electrons per bohr³."]}, "run_times": {"this_property": ["Our DFT code, r²SCAN+rVV10 single point with Bader charges (9 atoms, 135 k-points): 37 s on 4 vCPUs (Intel Xeon)."]}}